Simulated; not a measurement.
{"formula": "Y5CuTe4", "space_group": "I4/m", "property": "orbital make-up of the electronic states", "method": {"name": "r²SCAN+rVV10, with Löwdin's projections of the states", "program": "our DFT code", "known_error": "In our tests on 61 crystals, our DFT code and VASP agreed within 0.05 eV on a centre and 1 point on a share nine times in ten, but another choice of orbitals often changes a share by 10 to 60% of itself, and typically moves a centre by 0.1 eV, or by 0.3 for an early metal's d and 0.7 for a metal's p."}, "notes": ["Our DFT code projects the states on free atoms' orbitals, made orthogonal by Löwdin's method, and our own script averages over energy, so counts and shares are approximate.", "A shell's centre is the mean energy of the middle 80% of its filled states, over all its element's atoms, and its marks are the means around their 10% and 90% points. Its count includes its share of the bonds, so a formally empty shell has one too.", "Energies are from the Fermi level, and states are counted down to −12 eV, or −17 for Y 4d, Te 5s and Te 5p. A shell may have gaps between its marks, so its centre is a mean and needn't be a level. Weight in a distant band can pull a mark far out, and the centre too.", "Densities of states are of both spins, and are converged to about 5%, except beside narrow peaks and in dips. Those at the Fermi level are averaged over about 0.1 eV, so beside a steep edge they take in its tail.", "The rest of the states lies in shells that aren't named, such as most elements' outer s, or in no orbital, as between the atoms. Most metals' empty p shells aren't projected on, so their neighbours' counts and shares take in part of that weight.", "The d shell of Y is wide enough to take in part of the neighbours' states, so its weight in the filled states and at the Fermi level can be too high.", "These states are calculated without spin–orbit coupling, which would split Te 5p."], "values": {"filled_shells": {"Y 4d": {"electrons_per_atom": 2.2, "centre_eV": -2.56, "lower_mark_eV": null, "upper_mark_eV": -0.3}, "Cu 3d": {"electrons_per_atom": 9.6, "centre_eV": -3.16, "lower_mark_eV": -3.5, "upper_mark_eV": -2.9}, "Te 5s": {"electrons_per_atom": 1.6, "centre_eV": -12.45, "lower_mark_eV": -12.9, "upper_mark_eV": -12.0}, "Te 5p": {"electrons_per_atom": 4.5, "centre_eV": -4.11, "lower_mark_eV": -5.4, "upper_mark_eV": -2.9}}, "states_at_the_fermi_level_per_eV_per_atom": 0.32, "mean_states_per_eV_per_atom_in_ranges_from_the_fermi_level": {"−1.5 to 0 eV": 0.4, "−0.3 to 0 eV": 0.53, "0 to 0.3 eV": 0.35, "0 to 1.5 eV": 0.54}, "shares_at_the_fermi_level_percent": {"Y 4d": 73, "Te 5p": 7, "Cu 3d": 2, "Te 5s": 1, "the rest": 18}, "states_at_the_fermi_level_per_eV_per_atom_of_its_element": {"Y 4d": 0.46, "Cu 3d": 0.068, "Te 5s": 0.004, "Te 5p": 0.055}}, "structure": {"cell": {"a": 9.595, "c": 6.088}, "sites": [["Y", "2a", 0, 0, 0], ["Y", "8h", 0.2302, 0.4049, 0], ["Cu", "2b", 0, 0, 0.5], ["Te", "8h", 0.0887, 0.6925, 0]], "relaxed_in": "r²SCAN+rVV10", "starting_structure": "a calculated one from the Alexandria database"}, "ground_state": {"method": "r²SCAN+rVV10", "program": "our DFT code", "energy_above_hull_meV_per_atom": 33, "magnetic_order": "none"}, "notes_on_the_results": {"notes": ["Part of Y 4d lies far down, among the s bands, which pull its lower mark down to −7.7 eV, so that isn't given as a value.", "Within 1.5 eV of the Fermi level the density of states, per eV and atom and averaged over about 0.1 eV, is highest (1.06) at −0.35 eV. It stays above half of that from −0.72 to −0.18 eV. Unaveraged, it is under 0.002, as in a gap or a very light band, from about −2.54 to −0.89 eV."]}, "run_times": {"this_property": ["Our DFT code, r²SCAN+rVV10 single point with density of states (10 atoms, 7×7×7 k-mesh, 13×13×13 k-mesh for the density of states): 46 s on 16 vCPUs (AMD EPYC)."]}}